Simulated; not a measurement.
{"formula": "PdCu2Zn5", "space_group": "I4/mmm", "property": "electric field gradients and quadrupole couplings", "method": {"name": "r²SCAN", "program": "dft", "known_error": "In our tests on 74 crystals, 83 quadrupole couplings of various elements lay typically 10% from the measured ones, and within 25% four times in five, though small ones can be far off."}, "notes": ["The gradients are for atoms at rest. Vzz is the tensor's principal value of largest size. A coupling is the size of eQVzz/h, for the isotope's tabulated quadrupole moment Q (Stone, IAEA, INDC(NDS)-0833, 2021). A site's number counts its element's sites in the structure's order."], "caution": "Some of these results are doubtful; see the notes after them.", "structure": {"cell": {"a": 3.878, "c": 14.005}, "sites": [["Pd", "2a", 0, 0, 0], ["Cu", "4e", 0, 0, 0.2482], ["Zn", "2b", 0, 0, 0.5], ["Zn", "8g", 0, 0.5, 0.1322]], "relaxed_in": "r²SCAN", "starting_structure": "a calculated one from the Alexandria database"}, "values": {"sites": {"Pd": {"Vzz_1e21_V_per_m2": null}, "Cu": {"Vzz_1e21_V_per_m2": 1.82, "asymmetry": 0.0, "Vzz_axis": "along c", "isotope": "63Cu", "quadrupole_coupling_size_MHz": 9.67, "highest_NQR_line_MHz": 4.84}, "Zn1": {"Vzz_1e21_V_per_m2": 3.46, "asymmetry": 0.0, "isotope": "67Zn", "quadrupole_coupling_size_MHz": 10.2, "highest_NQR_line_MHz": 3.06}, "Zn2": {"Vzz_1e21_V_per_m2": 1.12, "asymmetry": 0.9, "isotope": "67Zn", "quadrupole_coupling_size_MHz": 3.3, "highest_NQR_line_MHz": 0.888}}}, "ground_state": {"method": "r²SCAN", "program": "dft", "energy_above_hull_meV_per_atom": 15, "magnetic_order": "none"}, "notes_on_the_results": {"notes": ["In 10²¹ V/m², Vzz comes out as −0.18 (asymmetry 0.00) at Pd. That isn't given as a value, since it changes much with the k-points.", "By Löwdin's projections, Cu's d orbitals hold 9.82 electrons, and dxy + dx²−y² − (dxz + dyz)/2 − dz² is 0.00, with z along the axis of Vzz. These counts move charge from anions to cations, so they compare only between sites with like neighbours, and to about 0.03 electron. A positive imbalance makes Vzz more positive, but uneven p orbitals, which aren't counted, often outweigh it.", "At Zn1 and Zn2, a coarser mesh of k-points may change the gradient by up to a quarter, or by 0.04 × 10²¹ V/m² where it is small.", "Where the asymmetry is near 1, Vzz's sign and axis say little."]}, "run_times": {"this_property": ["r²SCAN single point with electric field gradients (8 atoms, 3,888 k-points): 18 s on 16 vCPUs (AMD EPYC).", "r²SCAN single point with electric field gradients (8 atoms, 1,728 k-points): 27 s on 4 vCPUs (AMD EPYC).", "r²SCAN single point (8 atoms, 972 k-points): 29 s on 4 vCPUs (AMD EPYC).", "Together these used 8.5 vCPU-minutes."]}}